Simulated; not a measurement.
{"material": "amorphous As₁₃Ge₁₁Sb₅Te₇₁", "family": "infrared chalcogenide glasses", "design": {"base": "Te", "second": "As", "second_percent": 13, "third": "Sb", "third_percent": 5, "fourth": "Ge", "fourth_percent": 11}, "nominal_atomic_percent": {"As": 13.0, "Ge": 11.0, "Sb": 5.0, "Te": 71.0}, "method": "One cell of this glass, which learned potentials quenched from the melt and DFT then relaxed. One cell's values scatter about the glass's. The melts were cooled under a load, which was chosen to bring six trial glasses near their measured densities. So fast a quench leaves more disorder than a real glass has, and the composition may really crystallise or unmix. VASP then calculated the cells in r²SCAN+rVV10 at one k-point, without spin. A cell counts as relaxed if no force is over 0.15 eV/Å. A learned potential proposes how the ions follow a strain or a field, and directions in which it slides are pinned. That can leave one cell's modulus a fifth too high. The moduli are Voigt's averages, an upper bound. Neighbours are counted within 0.4 Å of the sum of their covalent radii but not across four-membered rings, and their means are over the atoms. The mean bond length averages each kind of bond's median. The formation energy is from the elements' crystals and molecules, whose runs had their own cutoff and k-meshes, with no correction. The electrons' responses are plain r²SCAN's. The spectrum is of independent electrons on a finer mesh, with the empty bands raised by HSE06's shift. Tauc's line is fitted where α is 100,000 to 400,000 per cm. The index is at 1550 nm, from that spectrum alone. The index leaves out the defects' absorption, below the Tauc gap or under 0.25 eV in r²SCAN. A nearly gapless cell's index can be a fifth from the others'.", "check_against_measurements": {"summary": "Against measurements on chalcogenide films and glasses, this method's mean error, and its root-mean-square error in a change, were: density 3% low and 4% (32 cases, and 1 with no value); Young's modulus 14% low and 20% (32 cases); index 7% high and 11% (18 cases); dielectric constant κ 4% high and 24% (8 cases, and 2 with no value); Tauc gap 22% low and 29% (27 cases). Over amorphous materials of all sorts, they were 1% high and 2% for 50 bond lengths, and 1% high and 13% for 53 coordination numbers. Between like materials the Tauc gap did no better than predicting no change. There were too few cases to judge dielectric constant κ. No formation energy or thermal conductivity was compared.", "properties": {"density": {"bar": "met", "least_change_taken_as_resolved": "10%"}, "Young's modulus": {"bar": "missed, with an error in a change of 20%, against a bar of 13% and 44% for predicting no change", "least_change_taken_as_resolved": "22%"}, "refractive index": {"bar": "missed, with an error in a change of 11%, against a bar of 3.5% and 22% for predicting no change", "least_change_taken_as_resolved": "13%"}, "mean bond length": {"bar": "missed, with an error in a change of 2.7% among films, against a bar of 2% and 22% for predicting no change", "least_change_taken_as_resolved": "4%"}, "mean coordination number": {"bar": "missed, with an error in a change of 13% (15% among films), against a bar of 10% and 69% for predicting no change", "least_change_taken_as_resolved": "17%"}}, "failed": {"Tauc gap, between like materials": "an error in a change of 29%, against a bar of 9% and 24% for predicting no change"}}, "atoms_in_the_cell": {"As": 13, "Ge": 11, "Sb": 5, "Te": 71}, "density_g_per_cm3": 5.476, "youngs_modulus_gpa": 18.102, "mean_coordination": 2.5, "mean_bond_length_angstrom": 2.723, "formation_energy_ev_per_atom": 0.079, "bulk_modulus_gpa": 14.411, "shear_modulus_gpa": 7.013, "failures": [], "structure_from_the_learned_potential": {"cubic_cell_side_angstrom": 15.06, "positions_angstrom": {"As": [[4.074, 4.421, 0.357], [12.352, 0.33, 12.215], [10.974, 5.271, 10.829], [13.039, 9.252, 0.898], [4.317, 1.448, 3.894], [4.09, 7.216, 2.838], [5.593, 8.029, 1.079], [12.353, 4.56, 7.345], [7.528, 2.321, 2.944], [14.116, 5.788, 8.614], [9.029, 1.639, 1.106], [4.848, 4.847, 2.667], [14.02, 7.745, 5.564]], "Ge": [[14.559, 12.876, 11.063], [2.1, 12.856, 8.489], [14.914, 9.59, 13.199], [6.254, 4.827, 14.337], [1.335, 14.94, 7.362], [12.41, 6.419, 13.802], [3.706, 9.091, 8.544], [11.444, 10.54, 4.296], [4.304, 0.721, 9.642], [2.5, 13.201, 1.588], [5.34, 5.561, 8.542]], "Sb": [[14.845, 15.047, 0.178], [8.537, 2.731, 7.646], [9.17, 13.383, 7.218], [5.039, 12.528, 13.865], [14.593, 3.962, 0.991]], "Te": [[7.44, 13.346, 0.056], [3.834, 11.093, 0.884], [2.935, 4.82, 9.36], [3.346, 13.962, 4.041], [10.189, 1.55, 11.292], [9.826, 6.275, 12.945], [6.196, 10.124, 12.764], [5.631, 6.272, 12.25], [12.276, 3.492, 14.47], [11.774, 6.362, 5.475], [9.701, 8.807, 3.609], [12.036, 6.896, 1.367], [13.882, 9.732, 3.84], [6.104, 8.067, 8.712], [2.808, 10.418, 4.798], [11.537, 1.361, 5.306], [9.427, 9.593, 0.455], [3.15, 9.577, 11.079], [8.169, 12.462, 9.732], [11.197, 12.331, 0.259], [9.136, 9.201, 7.058], [10.557, 3.69, 1.61], [12.785, 13.669, 5.997], [2.613, 3.49, 3.428], [7.114, 0.346, 6.889], [7.476, 6.352, 5.166], [3.792, 13.281, 10.41], [7.554, 6.235, 1.042], [9.128, 5.935, 9.052], [14.992, 11.526, 8.881], [13.888, 2.867, 6.021], [14.505, 1.132, 8.709], [14.516, 1.585, 2.454], [0.772, 12.009, 13.148], [0.532, 0.199, 11.142], [3.911, 11.437, 7.083], [9.719, 3.628, 5.228], [0.524, 8.575, 0.435], [0.728, 5.693, 12.658], [6.927, 0.564, 9.921], [8.849, 10.786, 13.002], [11.44, 10.78, 6.912], [10.842, 1.213, 8.512], [5.37, 8.247, 4.875], [3.875, 2.888, 11.155], [1.662, 7.695, 7.751], [12.405, 7.342, 9.877], [5.446, 1.405, 1.531], [2.136, 5.553, 5.902], [15.006, 12.742, 1.886], [7.031, 4.525, 10.345], [0.573, 6.641, 3.833], [8.977, 0.122, 3.434], [11.748, 15.05, 14.877], [7.714, 11.355, 1.943], [12.35, 9.342, 13.205], [7.914, 2.978, 13.513], [11.652, 12.92, 3.146], [6.446, 13.537, 3.826], [9.314, 9.884, 9.792], [5.89, 4.36, 6.257], [7.504, 11.606, 5.673], [0.939, 3.002, 13.831], [3.505, 1.277, 7.189], [6.221, 0.855, 12.898], [3.74, 6.978, 14.513], [14.775, 4.061, 10.536], [0.39, 14.052, 5.075], [2.795, 0.077, 14.985], [0.607, 8.351, 10.997], [11.969, 13.033, 11.172]]}}, "structure_relaxed_by_dft": {"cubic_cell_side_angstrom": 15.139, "positions_angstrom": {"As": [[3.991, 4.626, 0.037], [12.434, 0.565, 11.862], [11.02, 5.308, 10.718], [12.966, 9.582, 0.844], [4.261, 1.608, 3.665], [3.974, 7.245, 2.664], [5.661, 8.092, 1.055], [12.479, 4.608, 7.406], [7.445, 2.409, 2.94], [14.306, 5.796, 8.679], [9.171, 1.744, 1.333], [4.705, 4.884, 2.412], [14.173, 8.0, 5.844]], "Ge": [[14.724, 12.935, 11.149], [2.194, 12.822, 8.559], [15.02, 9.732, 13.284], [6.28, 4.801, 14.222], [1.403, 14.867, 7.339], [12.364, 6.718, 13.699], [3.844, 9.092, 8.738], [11.412, 10.493, 4.841], [4.482, 0.637, 9.563], [2.339, 13.341, 1.588], [5.321, 5.447, 8.523]], "Sb": [[14.83, 0.094, 15.098], [8.469, 2.655, 7.494], [9.416, 13.245, 7.385], [4.991, 12.606, 14.098], [14.687, 4.014, 0.895]], "Te": [[7.348, 13.402, 0.471], [3.654, 11.164, 0.977], [2.959, 4.678, 9.446], [3.348, 14.282, 3.905], [10.243, 1.672, 10.985], [9.849, 6.553, 12.691], [6.26, 10.463, 12.845], [5.694, 6.273, 12.136], [12.204, 3.922, 14.611], [12.022, 6.494, 5.566], [9.465, 8.965, 4.009], [11.557, 7.357, 1.094], [13.761, 9.772, 3.94], [6.192, 7.945, 8.495], [2.382, 9.769, 5.171], [11.529, 1.591, 5.089], [9.704, 9.537, 15.032], [3.511, 9.543, 11.336], [8.416, 12.592, 9.99], [11.238, 13.059, 0.053], [9.718, 8.88, 8.049], [10.62, 3.931, 1.775], [12.907, 13.671, 6.078], [2.468, 3.532, 3.128], [7.356, 0.076, 6.701], [7.389, 6.26, 5.169], [4.075, 13.287, 10.312], [7.546, 6.247, 0.903], [9.107, 5.685, 8.928], [0.108, 11.396, 9.079], [13.93, 2.996, 5.894], [14.677, 1.041, 8.693], [14.378, 1.587, 2.276], [0.968, 12.093, 13.198], [0.781, 0.104, 11.021], [3.807, 11.309, 6.999], [9.715, 3.772, 5.121], [0.322, 8.693, 0.493], [0.738, 5.795, 12.597], [7.107, 0.491, 9.781], [8.94, 11.996, 13.749], [11.76, 10.702, 7.445], [10.963, 1.391, 8.238], [5.084, 8.044, 4.904], [3.992, 2.713, 11.166], [1.829, 7.476, 8.011], [12.642, 7.296, 10.025], [5.505, 1.414, 1.375], [2.091, 5.524, 5.994], [14.915, 12.928, 1.847], [7.0, 4.328, 10.329], [0.74, 7.013, 4.076], [8.875, 0.282, 3.595], [11.375, 0.478, 14.362], [8.272, 10.946, 2.418], [12.388, 9.77, 13.345], [7.95, 2.826, 13.612], [11.332, 12.937, 3.892], [6.466, 12.278, 4.237], [9.639, 10.038, 10.528], [5.814, 4.24, 6.205], [7.56, 11.246, 6.492], [0.694, 2.86, 13.76], [3.59, 1.14, 7.148], [6.521, 0.674, 12.706], [3.909, 7.182, 14.388], [14.91, 4.004, 10.575], [0.46, 14.012, 5.006], [2.559, 0.134, 15.001], [0.792, 8.326, 11.205], [12.12, 13.223, 11.068]]}}, "run_times": ["melt and quench on a learned NEP in LAMMPS, and an anneal on PET-MAD-S 1.6, 6 runs (100 atoms): 784 to 818 s each on 4 vCPUs (AMD EPYC).", "r²SCAN+rVV10 relaxation in VASP, 6 runs (100 atoms): 1,223 to 3,285 s each on 16 vCPUs (AMD EPYC, Intel Xeon).", "a step, with no result, 3 runs: 114 to 13,659 s each on 16 vCPUs (AMD EPYC).", "r²SCAN+rVV10 elastic constants in VASP, 5 runs (100 atoms): 1,703 to 2,769 s each on 16 vCPUs (AMD EPYC).", "HSE06 levels in VASP, 3 runs (100 atoms): 295 to 334 s each on 16 vCPUs (AMD EPYC).", "r²SCAN optical spectrum in VASP, 3 runs (100 atoms): 784 to 1,262 s each on 16 vCPUs (AMD EPYC)."]}